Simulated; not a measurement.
{"material": "amorphous Co₇₀Hf₁₈Fe₁₂", "nominal_atomic_percent": {"Co": 70.0, "Fe": 12.0, "Hf": 18.0}, "how_its_cells_were_made": "The learned potential PET-OMat-S 1.0 cooled 4 melts of about 100 atoms (starting temperature 1800 to 2000 K) at 14 to 16 K/ps, with its pressure corrected to DFT's, to 45% of their starting temperature, and then to 300 K in a few ps. VASP, in r²SCAN at one k-point, with collinear spin from a ferromagnetic start, then relaxed each glass's atoms and volume at 0 K. So fast a quench leaves more disorder than a real glass has, and the composition may really crystallise or unmix.", "cell": "Number 1 of 4. One cell's values scatter about the glass's.", "atoms_in_the_cell": {"Co": 70, "Fe": 12, "Hf": 18}, "structure": {"method": "A learned potential's quench, relaxed in r²SCAN by VASP.", "cubic_cell_side_angstrom": 10.854, "positions_angstrom": {"Co": [[10.17, 3.7, 7.92], [7.92, 8.56, 3.83], [9.04, 6.02, 10.51], [4.16, 8.23, 8.31], [3.53, 2.88, 8.68], [7.24, 6.38, 4.53], [1.01, 3.22, 4.16], [8.79, 3.97, 1.32], [4.01, 1.93, 1.69], [2.02, 0.46, 0.5], [9.71, 9.85, 5.87], [10.14, 3.12, 5.66], [8.65, 1.44, 5.11], [1.05, 9.27, 5.02], [9.87, 2.39, 3.15], [5.54, 9.73, 9.32], [0.53, 10.6, 9.7], [8.69, 7.25, 8.41], [9.25, 5.73, 6.49], [0.09, 7.77, 6.9], [6.76, 4.73, 0.14], [8.51, 1.31, 1.41], [0.87, 10.36, 7.2], [5.99, 3.95, 8.42], [6.88, 0.31, 10.77], [3.08, 4.05, 5.04], [10.61, 10.52, 1.14], [9.14, 0.01, 10.24], [6.28, 1.41, 4.79], [10.41, 7.36, 4.59], [5.65, 4.75, 5.32], [0.45, 3.99, 1.85], [4.11, 4.95, 10.04], [2.59, 8.64, 6.81], [10.42, 4.11, 10.28], [5.71, 8.93, 0.7], [5.01, 10.34, 4.65], [1.36, 5.49, 3.57], [10.6, 6.01, 8.56], [1.52, 7.69, 3.19], [2.43, 6.98, 5.33], [10.05, 8.28, 2.43], [6.55, 2.69, 1.45], [5.13, 3.14, 3.61], [3.67, 7.95, 1.79], [5.71, 8.4, 3.01], [2.07, 6.6, 8.11], [3.54, 9.31, 10.52], [1.64, 4.31, 8.65], [7.6, 10.7, 8.49], [3.33, 8.92, 4.05], [1.32, 10.2, 2.92], [1.16, 1.61, 2.38], [0.44, 0.86, 4.96], [7.7, 8.81, 10.05], [1.16, 5.95, 10.39], [7.61, 2.77, 3.43], [4.65, 4.26, 1.48], [8.22, 4.94, 8.67], [6.78, 6.2, 7.01], [8.24, 9.6, 1.35], [10.62, 6.21, 1.48], [2.79, 3.71, 2.73], [9.89, 8.3, 10.61], [2.91, 10.79, 6.02], [5.19, 6.44, 1.08], [4.57, 0.5, 0.04], [6.69, 4.85, 2.83], [7.37, 10.19, 5.59], [7.05, 1.38, 7.0]], "Fe": [[3.3, 7.07, 10.18], [3.61, 10.26, 2.03], [5.21, 10.39, 6.99], [10.55, 2.0, 0.52], [9.65, 9.33, 8.29], [5.63, 1.3, 8.82], [2.51, 5.82, 1.44], [5.16, 2.88, 10.49], [8.44, 7.89, 6.05], [6.9, 8.66, 7.69], [1.31, 8.55, 8.95], [0.72, 2.03, 9.17]], "Hf": [[6.24, 0.24, 2.47], [9.5, 10.64, 3.42], [3.05, 0.24, 8.64], [9.49, 5.0, 3.72], [2.29, 3.17, 0.15], [8.07, 2.6, 9.78], [5.31, 7.94, 5.71], [3.17, 1.29, 4.02], [7.75, 6.98, 1.62], [9.71, 1.12, 7.44], [4.01, 5.34, 7.22], [4.71, 2.36, 6.47], [1.7, 2.32, 6.69], [4.2, 6.01, 3.6], [6.12, 6.73, 9.51], [0.85, 5.21, 6.15], [1.37, 8.49, 0.8], [7.73, 3.69, 6.27]]}}, "density": {"method": "The volume that VASP's r²SCAN gave after the learned potential's quench.", "known_error": "Against 31 measured amorphous metals it was 3% high on average, and its root-mean-square error in a change was 9%.", "g_per_cm3": 10.4}}